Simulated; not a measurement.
{"formula": "C14H8Mn2N2O10", "space_group": "P2_1/c", "property": "relaxed structure and formation energy", "method": {"name": "r²SCAN+rVV10", "program": "dft", "known_error": "On molecular and organic crystals with hydrogen in our tests, none with a Hubbard U, it put 14 formation energies 0.1 eV per atom below their measured enthalpies, and made volumes 5% too small, on average. Its competing phases and elements may have used any of our builds. Put on one zero, their energies agreed within 0.13 meV per atom in nine of ten, but about one magnetic run in fifty ended in another state."}, "notes": ["The hull is built from a list of measured and predicted phases of these elements, in the same method. Most of those were relaxed by a learned potential and then loosely by DFT, which in a few left the potential's cell as it was.", "In our tests the cohesive energies of 22 transition metals missed by 0.4 eV per atom on average, and a compound carries its elements' errors in proportion.", "The formation energy leaves out zero-point energy, which matters with so much hydrogen.", "An organic compound can lie far above the hull and still keep, since its bonds change only over high barriers.", "The groups are judged by their atoms' distances, and leave out bonds to metals.", "A label such as H1 counts that element's sites, in the structure's order.", "The formation energy is relative to N₂ molecules, H₂ molecules, antiferromagnetic δ-Mn (lower in r²SCAN+rVV10 than its usual form), graphite and O₂ molecules.", "Our list of phases has no other structure of this formula, so none was compared.", "Without a U, the gap in r²SCAN+rVV10 of a compound with moments on an open d shell can be several times too narrow.", "r²SCAN+rVV10 can choose the wrong magnetic order, or give one to a crystal that really has none."], "values": {"formation_energy_eV_per_atom": -0.708, "energy_above_hull_meV_per_atom": 167, "cohesive_energy_eV_per_atom": 5.47, "band_gap_eV": 1.06, "gap_is_direct": false, "least_direct_gap_eV": 1.1, "density_g_per_cm3": 2.12, "volume_Å3_per_atom": 10.31, "magnetic_order": "antiferromagnetic", "kind_of_order_is_decided_in_this_method": true, "net_moment_μB_per_formula_unit": 0.0, "covalent_groups_of_non_metals_per_formula_unit": {"C14H4N2O8": 1, "H2O": 2}, "dimensions_of_bonding": 3, "is_polar": false, "nearest_neighbours_Å": {"H–O": 0.98, "H–C": 1.08, "C–O": 1.25, "N–C": 1.33, "C–C": 1.38, "Mn–O": 2.1}, "neighbours": {"N": "2 C at 1.33 Å (119° apart) and 1 Mn at 2.21 Å", "H1": "1 O at 0.98 Å, facing 1 O at 1.98 Å (O–H···O 172°)", "H2": "1 O at 1.01 Å, facing 1 O at 1.58 Å (O–H···O 157°)", "H3 and H4": "1 C at 1.08 Å", "Mn": "6 O at 2.10 to 2.40 Å and 1 N at 2.21 Å", "C1 and C3": "2 O at 1.25 to 1.27 Å (127 to 128° apart) and 1 C at 1.50 Å", "C2 and C4": "1 N at 1.33 Å and 2 C at 1.38 to 1.50 Å", "C5 and C6": "1 H at 1.08 Å and 2 C at 1.38 to 1.40 Å (C–C–C 119 to 120°)", "C7": "3 C (2 at 1.40 and 1 at 1.48 Å)", "O1 and O4": "1 C at 1.25 to 1.27 Å and 1 Mn at 2.10 to 2.28 Å (C–O–Mn 115 to 131°)", "O2": "2 H at 0.98 and 1.01 Å (112° apart) and 2 Mn at 2.27 Å (Mn–O–Mn 101°)", "O3": "1 C at 1.27 Å and 2 Mn at 2.24 and 2.40 Å", "O5": "1 C at 1.25 Å"}, "shortest_distances_of_other_pairs_Å": {"Mn–Mn": 3.52}, "lowest_mixture_of_other_formulas": [{"formula": "C", "share_of_atoms": 0.292}, {"formula": "MnCO3", "space_group": "R-3c", "share_of_atoms": 0.278, "formation_energy_eV_per_atom": -1.782, "structure_is_from": "the Materials Project"}, {"formula": "NH4HCO3", "space_group": "Pccn", "share_of_atoms": 0.278, "formation_energy_eV_per_atom": -0.965, "structure_is_from": "the Materials Project"}, {"formula": "NH4CH2O2N", "space_group": "Ibam", "share_of_atoms": 0.153, "formation_energy_eV_per_atom": -0.731, "structure_is_from": "the Materials Project"}], "energy_above_that_mixture_meV_per_atom": 167}, "structure": {"cell": {"a": 11.288, "b": 5.271, "c": 14.811, "beta": 122.63}, "sites": [["N", "4e", 0.2103, 0.1668, 0.244], ["H", "4e", 0.1326, 0.2451, 0.4691], ["H", "4e", 0.2162, 0.0225, 0.5599], ["H", "4e", 0.363, 0.1576, 0.9995], ["H", "4e", 0.4716, 0.7537, 0.8548], ["Mn", "4e", 0.015, 0.2343, 0.5902], ["C", "4e", 0.1277, 0.0155, 0.811], ["C", "4e", 0.2366, 0.2095, 0.8312], ["C", "4e", 0.2447, 0.6727, 0.6539], ["C", "4e", 0.2935, 0.5257, 0.7552], ["C", "4e", 0.3495, 0.2325, 0.4329], ["C", "4e", 0.4095, 0.5961, 0.8537], ["C", "4e", 0.44, 0.0347, 0.4462], ["O", "4e", 0.0434, 0.5503, 0.2162], ["O", "4e", 0.1224, 0.101, 0.5057], ["O", "4e", 0.1234, 0.6112, 0.5757], ["O", "4e", 0.1307, 0.5572, 0.3936], ["O", "4e", 0.322, 0.6561, 0.1551]], "relaxed_in": "r²SCAN+rVV10", "before_relaxation": {"source": "a measured one from the Crystallography Open Database", "space_group": "P2_1/c", "cell": {"a": 11.226, "b": 5.462, "c": 14.845, "beta": 122.76}, "sites": [["N", "4e", 0.208, 0.1615, 0.2439], ["H", "4e", 0.1408, 0.1832, 0.4701], ["H", "4e", 0.2, 0.0481, 0.564], ["H", "4e", 0.3675, 0.1791, 0.9905], ["H", "4e", 0.4631, 0.7246, 0.8593], ["Mn", "4e", 0.0103, 0.2419, 0.5883], ["C", "4e", 0.1282, 0.0228, 0.8097], ["C", "4e", 0.2366, 0.2161, 0.8307], ["C", "4e", 0.2437, 0.669, 0.6552], ["C", "4e", 0.2917, 0.5266, 0.756], ["C", "4e", 0.3502, 0.2287, 0.4319], ["C", "4e", 0.4067, 0.5938, 0.8541], ["C", "4e", 0.4388, 0.0342, 0.4459], ["O", "4e", 0.0439, 0.5365, 0.215], ["O", "4e", 0.1228, 0.0963, 0.5089], ["O", "4e", 0.1245, 0.6059, 0.5757], ["O", "4e", 0.134, 0.5542, 0.3916], ["O", "4e", 0.3197, 0.6638, 0.1586]]}}, "measured": ["Measured at an unlisted temperature: a = 11.226 Å, b = 5.462 Å, c = 14.845 Å and β = 122.76° (Bai et al., Crystal Growth & Design, 2008; COD 4503485). The relaxed volume is 3.0% smaller. In the measured cell, the relaxed fractional coordinates put every atom but H within 0.09 Å of its measured place, and every H within 0.35 Å. A measured place of H is often rough, above all where it was found with X-rays, which hardly see H and put it too near the atom that it is bonded to."], "notes_on_the_results": {"notes": ["DFT reaches this structure both by itself and after a learned potential has taken the relaxation's first steps. No distortion of lower symmetry was looked for, except any that an order of spins or orbitals brings, so the crystal may be unstable against one.", "Through its 1 N and 6 O, Mn shares edges with 2 Mn. That count leaves out C.", "The band gap is indirect, from Γ to the zone-boundary point k = (0, 0.5, 0). The least direct gap lies at the zone-boundary point k = (0, 0.5, 0). Here k is in the reciprocal axes of the conventional cell."]}, "run_times": {"relaxation_and_ground_state": ["The learned potential PET-OMat, first guess at the structure, which DFT may not use (72 atoms): 43 s on 4 vCPUs (AMD EPYC).", "r²SCAN+rVV10 single point, 19 runs (spin-polarised): from 16 s (72 atoms, 30 k-points, light settings) to 71 s (72 atoms, 60 k-points) on 16 vCPUs (AMD EPYC), summing to 11 min.", "r²SCAN+rVV10 relaxation, 4 runs (72 atoms, spin-polarised): from 19 s (16 k-points, 2 steps) to 52 s (12 k-points, 9 steps) on 16 vCPUs (AMD EPYC), summing to 2.2 min.", "r²SCAN+rVV10 single point with band energies, 2 runs (72 atoms, 60 k-points, spin-polarised): 73 s (bands at 16 k-points) and 99 s (bands at 47 k-points) on 16 vCPUs (AMD EPYC).", "Together these used 4.3 vCPU-hours."]}}